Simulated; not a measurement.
{"formula": "ScAl3", "space_group": "R-3m", "property": "vacancy", "of": {"defect": "Al vacancy", "site": ["Al", "18h", 0.1576, 0.8424, 0.5555], "charge": 0}, "method": {"name": "r²SCAN supercell, relaxed in a fixed cell", "program": "dft", "known_error": "In 25 pure metals the vacancy's energy was 0.3 eV from the measured one on average and up to 1.1 eV off; no alloy or metallic compound was checked, and of magnetic compounds only two oxides, whose O vacancies were 0.3 and 0.9 eV too high."}, "notes": ["It is in a supercell of 48 atoms that repeats every 9.7 Å.", "In the compound the chemical potential of Al is at most its element's, and wherever it is lower, the vacancy costs less by as much.", "An element's sites are numbered in the order in which the structure lists them."], "values": {"formation_energy_with_its_atom_put_in_its_element_eV": 1.53, "the_same_with_no_atom_moved_eV": 1.59, "element_as": "fcc Al (space group Fm-3m)", "change_of_net_moment_muB": 0.0}, "structure": {"cell": {"a": 5.84, "c": 20.875}, "sites": [["Sc", "3a", 0, 0, 0], ["Sc", "6c", 0, 0, 0.222], ["Al", "9e", 0.5, 0, 0], ["Al", "18h", 0.1576, 0.8424, 0.5555]], "relaxed_in": "r²SCAN", "starting_structure": "a calculated one from the Alexandria database"}, "ground_state": {"method": "r²SCAN", "program": "dft", "energy_above_hull_meV_per_atom": 26, "magnetic_order": "none"}, "notes_on_the_results": {"notes": ["Of the sites that DFT relaxed, the cheapest is Al2. The energy with no atom moved is rough, since it adds the gain by relaxing as found on the relaxation's coarser k-points.", "Relaxing moves the nearest atoms: 8 Al by 0.03 Å inwards on average; 4 Sc by under 0.01 Å on average.", "The final run's finer k-points raised the vacancy's energy by 0.20 eV, which is included. A learned potential (PET-OMat) gave DFT its first guesses, and found no other low minimum by pushing the atoms around this vacancy. Also relaxed: Al1, 0.13 eV higher (its largest move is Al's 0.04 Å).", "The remaining notes are on the crystal's structure and ground state.", "The crystal lies 26 meV per atom above another structure of this formula, one from the Materials Project in space group Pm-3m."]}, "run_times": {"this_property": ["The learned potential PET-OMat, relaxations of a supercell with a vacancy (47 atoms, 2 defect positions): 26 s on 16 vCPUs (AMD EPYC).", "r²SCAN relaxation in a fixed cell, 3 runs (3×3×3 k-mesh, 4 steps): from 17 s (47 atoms) to 23 s (48 atoms) on 16 vCPUs (AMD EPYC), summing to 61 s.", "r²SCAN single point, 9 runs: from 7 s (12 atoms, 700 k-points) to 57 s (47 atoms, 175 k-points) on 16 vCPUs (AMD EPYC), summing to 4.5 min.", "r²SCAN single point (12 atoms, 108 k-points): 7 s on 4 vCPUs (AMD EPYC).", "Together these used 96 vCPU-minutes.", "Its runs, timed or not, include those on the perfect crystal, but not any shared ones behind its element's energy."]}}